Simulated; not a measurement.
{"formula": "Hf3ZrO8", "space_group": "P1", "property": "point defect", "of": {"defect": "F on O's site", "site": ["O", "1a", 0.3373, 0.6371, 0.6027]}, "method": {"name": "r²SCAN supercell at one k-point, searched from several starting structures in PBEsol, corrected for its size, and set against HSE06's band edges", "program": "VASP 6.6.1, with our DFT code for the band edges and the permittivity, and pydefect 0.10.1 for the correction", "known_error": "Twenty donors' levels were 0.15 eV from measured ones on average, but the seven deeper than 0.1 eV were 0.4 off and the worst 1.4; formation energies were 0.5 eV off for Schottky and Frenkel pairs, nearly all in halides, and a like calculation of neutral oxygen vacancies was 0.8 eV off."}, "notes": ["The remaining notes are on the crystal's structure and ground state.", "The gap in r²SCAN is typically 20 to 30% too narrow, by our tests."], "caution": "Some of these results are doubtful; see the notes after them.", "structure": {"cell": {"a": 5.041, "b": 5.069, "c": 5.256, "alpha": 90.09, "beta": 90.01, "gamma": 90.15}, "sites": [["Hf", "1a", 0, 0, 0], ["Hf", "1a", 0, 0.5007, 0.4353], ["Hf", "1a", 0.5346, 0.5004, 0.9356], ["Zr", "1a", 0.5329, 0.0008, 0.4989], ["O", "1a", 0.1954, 0.1417, 0.3358], ["O", "1a", 0.2008, 0.6429, 0.1035], ["O", "1a", 0.3369, 0.1406, 0.8374], ["O", "1a", 0.3373, 0.6371, 0.6027], ["O", "1a", 0.7301, 0.2514, 0.1981], ["O", "1a", 0.7312, 0.7498, 0.2353], ["O", "1a", 0.8069, 0.2504, 0.7001], ["O", "1a", 0.8076, 0.7491, 0.7367]], "relaxed_in": "r²SCAN", "starting_structure": "an ordered model of a disordered alloy, made by putting other elements into a structure from the Materials Project or the Crystallography Open Database and relaxing it with the learned potential PET-OMat"}, "values": {"host_band_gap_eV": 5.78, "stable_charges": [1, 0, -1], "transition_levels": [{"charges": "+1/0", "above_valence_band_eV": 5.08, "below_conduction_band_eV": 0.71, "kind": "electron localised at the defect"}, {"charges": "0/-1", "above_valence_band_eV": null, "below_conduction_band_eV": null}], "formation_energy_with_fermi_level_at_valence_band_top_eV": {"+1": -4.28, "0": 0.79, "-1": 6.3}, "formation_energy_with_fermi_level_in_mid_gap_eV": -1.39, "growth_for_these_energies": {"favours_the_defect": "most", "chemical_potentials_from_elements_at_0_K_eV": {"F": -4.96, "O": -5.42}, "in_equilibrium_with": ["the phases into which the crystal would decompose, in its place", "solid HfO₂ from the Materials Project", "solid ZrF₄ from the Materials Project", "solid ZrO (structure by analogy)"]}, "unpaired_electrons": {"+1": 0, "0": 1, "-1": 0}, "capture_of_a_carrier": {"charge_before": 0, "captures": "hole", "zero_phonon_line_eV": 5.07, "relaxation_energy_eV": 0.88, "mean_phonon_energy_meV": 67, "huang_rhys_factor": 13.0, "classical_barrier_to_nonradiative_capture_eV": 5.04, "emission_peak_if_radiative_eV": 4.2, "emission_width_at_300_K_eV": 0.62}}, "ground_state": {"method": "r²SCAN", "program": "our DFT code", "energy_above_hull_meV_per_atom": 20, "magnetic_order": "none"}, "repeats": [{"of": "the study of a defect", "report": ["Where the record gives no value, any figure that this repeat has for it isn't a value either.", "With r²SCAN, our DFT code recomputed the charge states that are stable or nearly so, on VASP's structures, with its own PAW files and elemental energies. The conditions of growth, the permittivity and HSE06's shift of the band edges weren't recomputed. Our DFT code's orbitals weren't examined, so VASP's runs decide which states count, and which of them move with a band edge. VASP's values are in brackets. Counting from the valence-band top, it has (+1/0) at 5.11 eV (5.07 eV); (0/−1) unsettled at 5.51 eV (unsettled at 5.50 eV). The defect's formation energy in mid-gap is −1.29 eV (−1.39 eV), and its emission peaks at 4.20 eV (4.20 eV). The band is 0.63 eV wide (0.62 eV) at 300 K, but that keeps the phonons' energy from VASP's forces. The light is that of the transition that was picked from VASP's levels, and its relaxation is 0.91 eV (0.88 eV).", "The repeat doesn't remove any doubt that the notes give."], "run_times": {"this_calculation": ["Our DFT code, r²SCAN single point, 5 runs (96 atoms, 1 k-point): from 27 s to 67 s (spin-polarised) on 4 vCPUs (AMD EPYC), summing to 3.5 min.", "pydefect, finite-size charge corrections, 3 runs: 2 s each on 4 vCPUs (AMD EPYC), summing to 6 s.", "Our DFT code, r²SCAN single point with band energies, 2 runs (12 atoms, 128 k-points): 20 s (bands at 26 k-points) and 24 s (bands at 18 k-points) on 4 vCPUs (AMD EPYC).", "Together these used 17 vCPU-minutes."]}}], "notes_on_the_results": {"notes": ["Charges from +1 to −1 were calculated, in a supercell of 96 atoms whose images lie 10.5 Å apart. There, at one mean-value k-point, away from Γ, VASP relaxed eleven defect structures with PBEsol, and then, with r²SCAN, the best at each charge that the defect held. A relaxation stops, often at its first step in the second functional, once it is predicted to gain under 4 meV more in the first or 8 meV in the second, and that gain is counted. One that runs out of steps may have up to 50 meV left. The size correction (after Kumagai and Oba) uses a static permittivity of 20 to 25 by axis. Of three sites it is on the one that is lowest at a charge of +1, by 0.41 and 0.42 eV in PBEsol. Its other charges were started only there, and on another site its levels may differ. Of the eight sites that O has, only three were calculated.", "Aligned by the mean electrostatic potential, HSE06's valence-band top lies 0.72 eV below r²SCAN's, and its conduction-band bottom 0.43 eV above r²SCAN's, whose gap is 4.63 eV with the supercell's settings. These values leave out spin–orbit coupling, which narrows the ground state's gap by 0.03 eV. Unless it is said below, a deep level stays put while those edges move, so its depth changes by that edge's shift.", "At the level (+1/0) the electron is localised on a single Zr (one with 1 F and 6 O neighbours). Its energy is taken from the orbital that it fills, in the distorted cell with that orbital empty, since r²SCAN would spread it out, and moves with the conduction-band bottom from r²SCAN to HSE06. The level (0/−1) isn't settled, since if the localised electron comes out too deep, it comes out too near the conduction band. The crossing (+1/−1) doesn't depend on that, and lies 5.29 eV above the valence-band top.", "At a charge of +1, it has 2 Hf at 2.13 to 2.28 Å, 1 Zr at 2.32 Å and 1 O at 2.50 Å, where O had 2 Hf at 2.03 to 2.13 Å, 1 Zr at 2.16 Å and 1 O at 2.54 Å. At a charge of −1, it has 2 Hf at 2.14 to 2.37 Å, 1 Zr at 2.18 Å and 3 O at 2.53 to 2.56 Å, where O had 2 Hf at 2.03 to 2.13 Å, 1 Zr at 2.16 Å and 1 O at 2.72 Å, and lies 0.5 Å off the site. At a charge of 0 the defect has the localised electron. 66% of its orbital is on one Zr. The Zr's 6 bonds to O, of 2.04 to 2.25 Å, lengthen by between 0.02 and 0.09 Å, and its bond to F, of 2.32 Å, lengthens by 0.04 Å.", "These energies put the crystal 20 meV per atom above its competing phases of other formulas, which is within the functional's error, so it is taken as level with them, which narrows the chemical potentials' range or fixes them.", "At a charge of 0 the defect can capture a hole from the valence-band top, which frees 5.07 eV. The atoms then move, by 1.9 amu^½ Å in mass-weighted distance, and give 0.88 eV to phonons, so the emission peaks at 4.20 eV. Of that relaxation, 0.28 eV is the correction for the cell's size, mostly for the ions' polarisation beyond it. The motion and its forces are only those within the cell. By the forces that set off that motion, the phonons' mean energy is 67 meV, and so the Huang–Rhys factor is 13. That makes the band 0.57 eV wide at half its height in the cold, and 0.62 eV at 300 K. The two states' parabolas cross 5.0 eV up, which is the classical barrier to capture without light. Any error in HSE06's gap passes into these energies. Stiff modes rule the phonons' mean energy, so the Huang–Rhys factor is a lower bound. The hole is taken from its band's edge, though by this method it first traps itself in this crystal, by 0.54 eV, which would lower the zero-phonon line by as much. In our tests in GaN, this method's emission peaks were 0.15 to 0.9 eV too low.", "By this method an electron also traps itself in the perfect crystal, by 0.44 eV, so no more than the rest of its depth binds it to the defect.", "These numbers aren't settled, and are only for information. Counted from the valence-band top, the runs put the level (0/−1) at 5.50 eV.", "F₂ and O₂ are taken as no richer than at 1000 K and 1 bar, and all else is at 0 K. With the Fermi level less than 4.28 eV above the valence-band top its energy is below zero, so it would form until it had pushed the Fermi level back.", "The charge 0 is stable by only 0.21 eV, which is within this method's error, so it may not be stable at all. Only the nearest neighbours are listed, so longer bonds may be left out. HSE06 often makes so wide a gap too narrow, by a few tenths of an eV or, in the widest, by over 2 eV, so levels may lie further from one edge or both than is given, and one just inside the true gap may be missed. The edges' error also passes into the formation energies of charged states, and of those with a shallow or localised carrier."]}, "run_times": {"this_property": ["Our DFT code, r²SCAN single point (12 atoms, 90 k-points): 11 s on 4 vCPUs (AMD EPYC).", "Our DFT code, HSE06 single point with band energies (12 atoms, 36 k-points, bands at 2 k-points): 37 s on 16 vCPUs (AMD EPYC).", "Our DFT code, r²SCAN single point with band energies (12 atoms, 128 k-points, bands at 4 k-points): 13 s on 4 vCPUs (AMD EPYC).", "Our DFT code, r²SCAN DFPT Γ-point phonons, permittivity and Born charges with their ground state (12 atoms, 90 k-points, 90-point k-mesh for the density and further k-points of its own for the field's response): 76 s on 16 vCPUs (Intel Xeon).", "pydefect, finite-size charge corrections, 17 runs: 2 to 3 s each on 4 vCPUs (AMD EPYC), summing to 42 s.", "Its runs, timed or not, include those on the perfect crystal, and any on an element, but not those behind its hull of competing phases."]}}